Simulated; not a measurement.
{"formula": "Cu2SnTe2", "space_group": "C2/c", "property": "effective masses", "method": {"name": "r²SCAN+rVV10 without spin–orbit coupling or phonons, as the bare bands' conductivity masses, averaged over each edge's carriers at 300 K", "program": "The DFT code and BoltzTraP2 26.3.1", "known_error": "In our tests against HSE06 with spin–orbit coupling, r²SCAN's mean masses were 8% off for the electrons of 12 semiconductors and 13% off for the holes of nine, which were mostly too light."}, "notes": ["A carrier's mass is the harmonic mean over directions.", "The distance to the next band is the least at one k-point, among the states within 0.1 eV of the edge.", "Coordinates of k are in the reciprocal axes of the conventional cell.", "The remaining notes are on the crystal's structure and ground state.", "r²SCAN+rVV10 puts Cu's and Ag's filled d levels too high, so such a compound's gap is typically 0.6 to 1.1 eV too narrow, and can close."], "structure": {"cell": {"a": 8.28, "b": 13.012, "c": 6.256, "beta": 129.57}, "sites": [["Cu", "8f", 0.1658, 0.0321, 0.0598], ["Sn", "4e", 0, 0.393, 0.25], ["Te", "4e", 0, 0.13, 0.25], ["Te", "4e", 0, 0.6313, 0.25]], "relaxed_in": "r²SCAN+rVV10", "starting_structure": "a calculated one from the Alexandria database"}, "values": {"electron_mass_mₑ": 0.21, "electron_masses_by_direction_mₑ": {"at 12° from the normal to the bc plane": 0.092, "at 12° from c": 0.61, "along b": 0.63}, "electron_mass_within_layers_mₑ": 0.16, "electron_density_of_states_mass_mₑ": 0.51, "effective_density_of_conduction_states_at_300_K_per_cm3": 9.2e+18, "conduction_bottom_at": "near k = (0.17, 0, 0.33)", "distance_to_the_next_conduction_band_eV": 0.18, "hole_mass_mₑ": 0.12, "hole_masses_by_direction_mₑ": {"at 8° from c": 0.048, "at 8° from the normal to the bc plane": 0.31, "along b": 0.73}, "hole_mass_within_layers_mₑ": 0.084, "hole_density_of_states_mass_mₑ": 0.33, "effective_density_of_valence_states_at_300_K_per_cm3": 4.8e+18, "valence_top_at": "near k = (0.14, 0, 0.43)", "distance_to_the_next_valence_band_eV": 0.36}, "ground_state": {"method": "r²SCAN+rVV10", "program": "dft", "energy_above_hull_meV_per_atom": 116, "magnetic_order": "none"}, "run_times": {"this_property": ["r²SCAN+rVV10 single point with band energies, 6 runs (10 atoms, 90 k-points): from 12 s (bands at 65 k-points) to 33 s (bands at 320 k-points) on 16 vCPUs (AMD EPYC), summing to 2.3 min.", "r²SCAN+rVV10 single point with band energies (10 atoms, 90 k-points, bands at 2 k-points): 15 s on 4 vCPUs (AMD EPYC).", "BoltzTraP2, band interpolation and Boltzmann transport (10 atoms, 5 bands, 663 irreducible k-points): 34 s on 4 vCPUs (AMD EPYC).", "Together these used 41 vCPU-minutes."]}}